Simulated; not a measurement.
{"formula": "Na3GaP2", "space_group": "Ibam", "property": "elastic stiffness", "method": {"name": "r²SCAN, from the stresses under strains of about 1% with the atoms relaxed, at 0 K", "program": "dft", "known_error": "In our tests of r²SCAN on semiconductors and insulators without moments, the bulk modulus was typically 6% from the measured one (167 crystals), and the shear modulus 4%, mostly too high (57)."}, "notes": ["The constants are the independent ones, in Voigt's notation, with x along a and y in the plane of a and b.", "The first three moduli are a polycrystal's, as Hill's means of Reuss's and Voigt's bounds, and they give the sound speeds and the Debye temperature. The hydrostatic bulk modulus is a single crystal's, in the limit of zero pressure. The minimum conductivity is Cahill's estimate of what vibrations alone would carry in the same solid fully disordered, at high temperature, and isn't the crystal's.", "An elastically stable crystal can still have unstable vibrations.", "The remaining notes are on the crystal's structure and ground state.", "The gap in r²SCAN is typically 20 to 30% too narrow, by our tests."], "values": {"bulk_modulus_GPa": 27.1, "shear_modulus_GPa": 14.4, "young_modulus_GPa": 36.6, "poisson_ratio": 0.27, "elastically_stable": true, "elastic_constants_GPa": {"C11": 30.2, "C12": 24.7, "C13": 14.8, "C22": 52.3, "C23": 25.3, "C33": 47.6, "C44": 10.5, "C55": 22.1, "C66": 25.6}, "density_g_per_cm3": 2.46, "hydrostatic_bulk_modulus_GPa": 25.3, "bulk_modulus_bounds_GPa": [25.3, 28.9], "shear_modulus_bounds_GPa": [12.8, 16.0], "universal_anisotropy_index": 1.4, "bulk_over_shear_modulus": 1.88, "young_moduli_along_x_y_z_GPa": [18.3, 27.8, 34.9], "linear_compressibilities_along_x_y_z_per_TPa": [26.6, 0.55, 12.5], "longitudinal_sound_speed_km_per_s": 4.33, "transverse_sound_speed_km_per_s": 2.42, "mean_sound_speed_km_per_s": 2.69, "debye_temperature_K": 283, "minimum_lattice_thermal_conductivity_W_per_m_K": 0.64}, "structure": {"cell": {"a": 6.746, "b": 13.023, "c": 6.162}, "sites": [["Na", "4a", 0, 0, 0.25], ["Na", "8j", 0.1881, 0.3117, 0], ["Ga", "4b", 0.5, 0, 0.25], ["P", "8j", 0.1991, 0.601, 0]], "relaxed_in": "r²SCAN", "starting_structure": "a calculated one, made by putting other elements into a structure from the Materials Project or the Crystallography Open Database and relaxing it with the learned potential PET-OMat"}, "ground_state": {"method": "r²SCAN", "program": "dft", "energy_above_hull_meV_per_atom": 0, "magnetic_order": "none"}, "run_times": {"this_property": ["r²SCAN relaxation in a fixed cell for the elastic constants, 7 runs (12 atoms, 75 k-points): from 5 s (2 steps) to 17 s (4 steps) on 16 vCPUs (Intel Xeon), summing to 69 s."]}}